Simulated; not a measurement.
{"formula": "TaNb2Sn", "space_group": "Ama2", "property": "optical response and colour of a metal", "method": {"name": "r²SCAN", "program": "dft", "known_error": "In our tests on 21 metals, its reflectance near 633 nm missed the measured one by 4 percentage points in the median, but by 19 to 28 in copper, TiN and AuAl₂, and in an earlier test by 38 in VN."}, "notes": ["The spectrum is that of independent particles, without local fields or spin–orbit coupling. The free electrons' damping isn't calculated, but taken as 0.1 eV. The transitions between bands are smeared by 0.1 eV, and their lifetimes, which would smooth peaks and dips, are left out.", "A reflectance is a flat surface's at normal incidence, and the colour is that of its mirror reflection in daylight. They and ε are means over polarisations. The film is free-standing and has that mean ε, and the sunlight is AM1.5G. The sphere is far smaller than the wavelength, and a value for a range is a mean over photon energy.", "The lowest plasmon is taken as the first energy at which ε₁ rises through zero with an ε₂ under 2, or under 5 if that zero is sharp. The strongest peak of energy loss can lie far higher. Over 8 eV ε₁ often grazes zero, so the plasmon can be many eV wide, and another zero could have counted. Its energy hasn't been tested against measurement."], "values": {"unscreened_plasma_energy_of_free_electrons_eV": 3.43, "least_unscreened_plasma_energy_over_polarisations_eV": 3.3, "polarisation_of_plasmon_and_onset": "none, as they are those of the mean ε", "lowest_plasmon_eV": 19.27, "interband_onset_eV": null, "reflectance_percent": {"450 nm": 52, "550 nm": 55, "633 nm": 57, "650 nm": 57}, "permittivity_at_633_nm": {"ε1": 1.6, "ε2": 26}, "interband_ε2": {"0.5 eV": 75, "0.75 eV": 47, "1 eV": 30, "1.25 eV": 32, "1.5 eV": 32, "2 eV": 25, "3 eV": 20, "5 eV": 9.8}, "colour_CIELAB": {"L*": 79, "a*": 0, "b*": 3, "C*": 3}, "sunlight_absorbed_by_an_opaque_piece_percent": 41, "daylight_through_a_10_nm_film_percent": 19, "width_of_hyperbolic_range_eV": 0.0, "absorption_of_a_small_sphere_in_water_um2_per_um3": {"400 to 700 nm": 11, "700 to 1350 nm": 4.3}, "mean_interband_ε2_from_800_to_2500_nm": 40}, "structure": {"cell": {"a": 5.242, "b": 7.543, "c": 7.533}, "sites": [["Ta", "4b", 0.25, 0.1212, 0], ["Nb", "4a", 0, 0, 0.3752], ["Nb", "4b", 0.25, 0.3768, 0.2542], ["Sn", "4b", 0.25, 0.2486, 0.6266]], "relaxed_in": "r²SCAN", "starting_structure": "a calculated one from the Open Quantum Materials Database"}, "ground_state": {"method": "r²SCAN", "program": "dft", "energy_above_hull_meV_per_atom": 2, "magnetic_order": "none"}, "notes_on_the_results": {"notes": ["The free electrons' plasma energy is 3.43 eV (3.6 along a, 3.3 along b and 3.4 along c). The mean ε₁ first rises through zero at 1.01 eV, but with an ε₂ of 31 that is too damped to count as a plasmon. The lowest zero that is sharp, or has little loss, is the plasmon at 19.27 eV.", "The mean ε₂ of the transitions between bands is already over 1 at 0.3 eV, the lowest energy that is looked at, so no onset is given. A clear window, in which it stays under 1 just above the plasmon, is looked for only where the plasmon lies under 5 eV.", "At 633 nm, by axis, ε is −2.4 + 31i along a, 3.8 + 24i along b and 3.4 + 24i along c. Depending on the polarisation, it reflects 62% along a, 54% along b and 55% along c, a contrast of 7 points by the unrounded values.", "The absorption of a small sphere of it in water has no strong, clear peak between 0.5 and 5 eV, but rises to 54 μm² per μm³ by 5 eV. The sphere's plasmon needs ε₁ near −3.5 and a small ε₂.", "From 1.89 eV to 2.36 eV, ε₁ is negative for one polarisation and positive for another, and that is the widest of several such stretches. But to count as hyperbolic it has to be larger in size than ε₂ in both, and no such range is 0.05 eV wide. Within that stretch it comes nearest at 2.00 eV, where ε is −2.6 + 28i along a, 3.8 + 24i along b and 3.4 + 24i along c."]}, "run_times": {"this_property": ["r²SCAN single point with independent-particle optics (8 atoms, 384 k-points, 96-point k-mesh for the optics, 128 bands, k·p interpolation between the k-points): 2.1 min on 4 vCPUs (Intel Xeon)."]}}